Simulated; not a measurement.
{"formula": "Zn2GeSiN4", "space_group": "P2_1", "property": "Bader charges", "method": {"name": "r²SCAN, with Bader's analysis of the density", "program": "our DFT code", "known_error": "In our tests on over 100 crystals, our DFT code's and VASP's mean charges of an element differed by 0.01 e in the median, and by about 0.3 e at most, in perchlorates, where our DFT code's match a calculation with all the electrons."}, "notes": ["Sites are numbered by element in the order of the structure's list, and are given only where an element's atoms differ by 0.05 e or more.", "A Bader charge is not an oxidation state: in a salt it's usually smaller, and in an alloy it also counts how the atoms share the space.", "Our own script averages the atoms' charges, and gives any maximum of the density on a bond between two like atoms of a non-metal or metalloid to those atoms.", "The remaining notes are on the crystal's structure and ground state.", "The gap in r²SCAN is typically 20 to 30% too narrow, by our tests."], "values": {"mean_charges_e": {"Zn": 1.14, "Ge": 2.11, "Si": 3.17, "N": -1.89}, "charges_of_unlike_sites_e": {"N1": -2.15, "N2": -1.88, "N3": -1.88, "N4": -1.63}, "mean_basin_volumes_Å3": {"Zn": 10.3, "Ge": 8.4, "Si": 3.3, "N": 13.5}}, "structure": {"cell": {"a": 5.343, "b": 5.098, "c": 6.342, "beta": 90.25}, "sites": [["Zn", "2a", 0.0787, 0, 0.3721], ["Zn", "2a", 0.4106, 0.5009, 0.8788], ["Ge", "2a", 0.4245, 0.503, 0.3704], ["Si", "2a", 0.0742, -0.0011, 0.8786], ["N", "2a", 0.0573, 0.3423, 0.9035], ["N", "2a", 0.091, 0.4007, 0.3482], ["N", "2a", 0.3864, 0.8991, 0.8603], ["N", "2a", 0.4361, 0.8653, 0.3879]], "relaxed_in": "r²SCAN", "starting_structure": "a calculated one from the Materials Project"}, "ground_state": {"method": "r²SCAN", "program": "our DFT code", "energy_above_hull_meV_per_atom": 6, "magnetic_order": "none"}, "run_times": {"this_property": ["Our DFT code, r²SCAN single point with Bader charges (16 atoms, 216 k-points): 13 s on 16 vCPUs (Intel Xeon)."]}}